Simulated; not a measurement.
{"formula": "Cs2RbHgF5", "space_group": "Immm", "property": "relaxed structure and formation energy", "method": {"name": "r²SCAN", "program": "dft", "known_error": "On oxides and halides in our tests, it missed measured formation enthalpies by 0.07 eV per atom and volumes by 1% on average. Its competing phases and elements may have used any of our builds. Put on one zero, their energies agreed within 0.13 meV per atom in nine of ten, but about one magnetic run in fifty ended in another state."}, "notes": ["A learned potential took the relaxation's first steps, and DFT finished it. No distortion of lower symmetry was looked for, except any that an order of spins or orbitals brings, so the crystal may be unstable against one.", "The values with spin–orbit coupling rest on a further run, with no atom moved. All the others leave it out.", "The hull is built from a list of measured and predicted phases of these elements, in the same method. Most of those were relaxed by a learned potential and then loosely by DFT, which in a few left the potential's cell as it was.", "A label such as F1 counts that element's sites, in the structure's order.", "The formation energy is relative to bcc Cs, bcc Rb, solid Hg and F₂ molecules.", "Our list of phases has no other structure of this formula, so none was compared.", "The gap of a halide in r²SCAN is typically 25 to 35% too narrow, by our tests.", "With spin–orbit coupling a gap in r²SCAN is usually too narrow, so it needn't be nearer the real one than the gap without."], "values": {"formation_energy_eV_per_atom": -2.463, "energy_above_hull_meV_per_atom": 49, "cohesive_energy_eV_per_atom": 3.24, "band_gap_eV": 3.04, "gap_is_direct": false, "least_direct_gap_eV": 3.41, "density_g_per_cm3": 5.22, "volume_Å3_per_atom": 22.88, "magnetic_order": "none", "formation_energy_with_spin_orbit_eV_per_atom": -2.457, "band_gap_with_spin_orbit_eV": 2.93, "least_direct_gap_with_spin_orbit_eV": 3.32, "dimensions_of_bonding": 3, "is_polar": false, "nearest_neighbours_Å": {"Hg–F": 2.26, "Cs–F": 2.9, "Rb–F": 3.25}, "neighbours": {"Cs": "7 F (2 at 2.90, 1 at 2.96 and 4 at 3.06 Å)", "Rb": "10 F at 3.25 Å", "Hg": "6 F (2 at 2.26 and 4 at 2.31 Å) [HgF₆ octahedron]", "F1": "2 Hg at 2.26 Å (180° apart), 2 Cs at 2.96 Å and 2 Rb at 3.25 Å", "F2": "1 Hg at 2.31 Å, 3 Cs (1 at 2.90 and 2 at 3.06 Å) and 2 Rb at 3.25 Å"}, "shortest_distances_of_other_pairs_Å": {"Cs–Hg": 3.72, "Rb–Hg": 3.96}, "lowest_mixture_of_other_formulas": [{"formula": "Cs3RbHgF6", "space_group": "R-3c", "share_of_atoms": 0.407, "formation_energy_eV_per_atom": -2.582, "structure_is_from": "our own calculations"}, {"formula": "Cs2HgF4", "space_group": "I4/mmm", "share_of_atoms": 0.389, "formation_energy_eV_per_atom": -2.41, "structure_is_from": "the Materials Project"}, {"formula": "Rb4HgF6", "space_group": "R-3c", "share_of_atoms": 0.204, "formation_energy_eV_per_atom": -2.569, "structure_is_from": "Alexandria"}], "energy_above_that_mixture_meV_per_atom": 49}, "structure": {"cell": {"a": 4.516, "b": 6.502, "c": 14.028}, "sites": [["Cs", "4i", 0, 0, 0.2892], ["Rb", "2b", 0, 0.5, 0.5], ["Hg", "2d", 0.5, 0, 0.5], ["F", "2c", 0.5, 0.5, 0], ["F", "8l", 0, 0.2524, 0.1184]], "relaxed_in": "r²SCAN", "before_relaxation": {"source": "a calculated one from the Alexandria database", "space_group": "Immm", "cell": {"a": 4.61, "b": 6.684, "c": 14.149}, "sites": [["Cs", "4i", 0, 0, 0.2886], ["Rb", "2b", 0, 0.5, 0.5], ["Hg", "2d", 0.5, 0, 0.5], ["F", "2c", 0.5, 0.5, 0], ["F", "8l", 0, 0.2554, 0.12]]}}, "notes_on_the_results": {"notes": ["Through its 6 F, Hg shares corners with 2 Hg (Hg–F–Hg 180°). That count leaves out Cs and Rb.", "No moments survive from a start with parallel spins.", "The band gap is indirect, from the zone-boundary point k = (0.5, 0.5, 0) to Γ. The least direct gap lies at Γ. Here k is in the reciprocal axes of the conventional cell."]}, "run_times": {"relaxation_and_ground_state": ["The learned potential PET-MAD, first guess at the structure, which DFT may not use (9 atoms): 8 s on 4 vCPUs (AMD EPYC).", "r²SCAN single point, 3 runs (9 atoms): from 7 s (36 k-points) to 10 s (200 k-points) on 4 vCPUs (Intel Xeon), summing to 25 s.", "r²SCAN relaxation (9 atoms, 48 k-points, 4 steps): 9 s on 4 vCPUs (Intel Xeon).", "r²SCAN single point with band energies, 2 runs (9 atoms, 48 k-points): 10 s (bands at 25 k-points) and 19 s (bands at 79 k-points) on 4 vCPUs (Intel Xeon).", "r²SCAN+SOC single point with band energies (9 atoms, 36 k-points, bands at 11 k-points): 19 s on 4 vCPUs (Intel Xeon).", "r²SCAN+SOC single point with band energies (9 atoms, 36 k-points, with a search for the band edges over many further k-points): 9 s on 16 vCPUs (Intel Xeon).", "Together these used 8.4 vCPU-minutes."]}}